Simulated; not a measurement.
{"formula": "VGa12Al6", "space_group": "R-3", "property": "relaxed structure and formation energy", "method": {"name": "r²SCAN", "program": "dft", "known_error": "On alloys and other crystals with few anions or none in our tests, it missed measured formation enthalpies by 0.05 eV per atom and volumes by 1.5% on average. Its competing phases and elements may have used any of our builds. Put on one zero, their energies agreed within 0.13 meV per atom in nine of ten, but about one magnetic run in fifty ended in another state."}, "notes": ["A learned potential took the relaxation's first steps, and DFT finished it. No distortion of lower symmetry was looked for, except any that an order of spins or orbitals brings, so the crystal may be unstable against one.", "The hull is built from a list of measured and predicted phases of these elements, in the same method. Most of those were relaxed by a learned potential and then loosely by DFT, which in a few left the potential's cell as it was.", "In our tests the cohesive energies of 22 transition metals missed by 0.4 eV per atom on average, and a compound carries its elements' errors in proportion.", "The states at the Fermi level are averaged over about 0.1 eV.", "A label such as Ga1 counts that element's sites, in the structure's order.", "The formation energy is relative to bcc V, α-Ga and fcc Al.", "Our list of phases has no other structure of this formula, so none was compared."], "structure": {"cell": {"a": 8.956, "c": 14.494}, "sites": [["V", "3a", 0, 0, 0], ["Ga", "18f", 0.0173, 0.1824, 0.8461], ["Ga", "18f", 0.0911, 0.2219, 0.4212], ["Al", "18f", 0.0148, 0.4681, 0.3457]], "relaxed_in": "r²SCAN", "before_relaxation": {"source": "a calculated one from the Alexandria database", "space_group": "R-3", "cell": {"a": 9.017, "c": 14.739}, "sites": [["V", "3a", 0, 0, 0], ["Ga", "18f", 0.0139, 0.1816, 0.8454], ["Ga", "18f", 0.0947, 0.2221, 0.4205], ["Al", "18f", 0.0149, 0.4747, 0.3468]]}}, "values": {"formation_energy_eV_per_atom": 0.037, "energy_above_hull_meV_per_atom": 108, "cohesive_energy_eV_per_atom": 3.14, "band_gap_eV": 0.0, "states_at_fermi_level_per_eV_per_atom": 0.36, "unenhanced_sommerfeld_coefficient_mJ_per_K2_per_mol_of_atoms": 0.86, "density_g_per_cm3": 5.19, "volume_Å3_per_atom": 17.67, "magnetic_order": "none", "dimensions_of_bonding": 3, "is_polar": false, "nearest_neighbours_Å": {"Ga–Al": 2.59, "V–Ga": 2.72}, "neighbours": {"V": "6 Ga at 2.72 Å and 6 Al at 2.73 Å [cuboctahedron]", "Ga1": "3 Al (1 at 2.62, 1 at 2.66 and 1 at 2.85 Å), 4 Ga (1 at 2.64, 2 at 2.70 and 1 at 2.72 Å) and 1 V at 2.72 Å", "Ga2": "3 Al (1 at 2.59, 1 at 2.70 and 1 at 2.83 Å) and 6 Ga at 2.64 to 3.10 Å", "Al": "6 Ga at 2.59 to 2.85 Å, 1 V at 2.73 Å and 2 Al at 2.75 Å"}, "lowest_mixture_of_other_formulas": [{"formula": "Ga", "share_of_atoms": 0.632}, {"formula": "VAl3", "space_group": "I4/mmm", "share_of_atoms": 0.21, "formation_energy_eV_per_atom": -0.336, "structure_is_from": "the Materials Project"}, {"formula": "Al", "share_of_atoms": 0.158}], "energy_above_that_mixture_meV_per_atom": 108}, "notes_on_the_results": {"notes": ["No lower state came from starting with parallel or opposed spins."]}, "run_times": {"relaxation_and_ground_state": ["The learned potential PET-OMat, first guess at the structure, which DFT may not use (19 atoms): 13 s on 4 vCPUs (AMD EPYC).", "r²SCAN single point, 2 runs (19 atoms): 19 s (108 k-points, light settings) and 27 s (32 k-points, spin-polarised) on 4 vCPUs (Intel Xeon).", "r²SCAN single point, 6 runs: from 7 s (19 atoms, 108 k-points, spin-polarised, light settings) to 39 s (38 atoms, 64 k-points, spin-polarised, light settings) on 16 vCPUs, summing to 91 s.", "r²SCAN relaxation (19 atoms, 112 k-points, 6 steps): 16 s on 16 vCPUs (Intel Xeon).", "r²SCAN single point with band energies (19 atoms, 162 k-points, bands at 134 k-points): 20 s on 16 vCPUs (AMD EPYC).", "Together these used 38 vCPU-minutes."]}}